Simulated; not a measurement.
{"formula": "Rb3ScS3", "space_group": "C2/m", "property": "spin–orbit splittings at the band edges", "method": {"name": "r²SCAN with spin–orbit coupling", "program": "dft", "known_error": "In our tests on 11 semiconductors with no atom heavier than tellurium, r²SCAN's split-off energies were typically 5% under the measured ones (in Carrier and Wei, arXiv:cond-mat/0403409), while its gaps are usually too narrow, and its spin splittings have had only one test against measurement (Sakano et al., arXiv:1205.3005)."}, "notes": ["The bands, and so the gap, were made self-consistent with spin–orbit coupling, with no atom moved.", "The crystal has an inversion, which with time reversal keeps every level twofold, so no band's spins are split.", "Coordinates of k are in the reciprocal axes of the conventional cell.", "The remaining notes are on the crystal's structure and ground state.", "The gap in r²SCAN+rVV10 is typically 20 to 30% too narrow, by our tests."], "caution": "Some of these results are doubtful; see the notes after them.", "structure": {"cell": {"a": 8.913, "b": 13.478, "c": 7.936, "beta": 101.42}, "sites": [["Rb", "4g", 0, 0.1787, 0], ["Rb", "4h", 0, 0.2539, 0.5], ["Rb", "4i", 0.3833, 0, 0.1399], ["Sc", "4i", 0.1717, 0, 0.6436], ["S", "4i", 0.0992, 0, 0.3236], ["S", "8j", 0.2006, 0.3549, 0.2268]], "relaxed_in": "r²SCAN+rVV10", "starting_structure": "a calculated one, made by putting other elements into a structure from the Materials Project or the Crystallography Open Database and relaxing it with the learned potential PET-OMat"}, "values": {"r²SCAN_gap_without_the_coupling_eV": 2.98, "r²SCAN_gap_with_the_coupling_eV": 2.98, "valence_top_at": "zone-boundary point k = (0, 1, 0)", "conduction_bottom_at": "Γ", "valence_spin_splitting_meV": 0, "valence_spin_splitting_coefficient_α_eV_Å": 0, "conduction_spin_splitting_meV": 0, "conduction_spin_splitting_coefficient_α_eV_Å": 0}, "ground_state": {"method": "r²SCAN+rVV10", "program": "dft", "energy_above_hull_meV_per_atom": 0, "magnetic_order": "none"}, "notes_on_the_results": {"notes": ["Without the coupling, the valence edge at the zone-boundary point k = (0, 1, 0) has three levels within 113 meV. With it, the second pair of levels there lies 91 meV lower than the first, and the third 117 meV lower. The closest fit to one threefold level has a split-off energy of under 1 meV. That doesn't count as a value, since the fit misses one of the levels by 4.3 meV.", "Without the coupling, the conduction edge isn't a threefold level that lies clear of the other bands, so it gets no split-off energy."]}, "run_times": {"this_property": ["r²SCAN single point (14 atoms, 3×3×3 k-mesh): 13 s on 4 vCPUs (Intel Xeon).", "r²SCAN single point (14 atoms, 96 k-points): 14 s on 16 vCPUs (Intel Xeon).", "r²SCAN single point with band energies, 2 runs (14 atoms, 3×3×3 k-mesh): 9 s (bands at 28 k-points) and 11 s (bands at 68 k-points) on 16 vCPUs (Intel Xeon).", "r²SCAN+SOC single point with band energies (14 atoms, 3×3×3 k-mesh, with a search for the band edges over many further k-points): 16 s on 16 vCPUs (Intel Xeon).", "Together these used 14 vCPU-minutes."]}}